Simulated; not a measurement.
{"formula": "Ba3ThF10", "space_group": "Cmcm", "property": "electric field gradients and quadrupole couplings", "method": {"name": "r²SCAN", "program": "dft", "known_error": "In our tests on 74 crystals, 83 quadrupole couplings of various elements lay typically 10% from the measured ones, and within 25% four times in five, though small ones can be far off."}, "notes": ["The gradients are for atoms at rest. Vzz is the tensor's principal value of largest size. A coupling is the size of eQVzz/h, for the isotope's tabulated quadrupole moment Q (Stone, IAEA, INDC(NDS)-0833, 2021). A site's number counts its element's sites in the structure's order.", "Spin–orbit coupling is left out, which can move the gradients at and beside Th. In our tests it moved some heavy elements' by next to nothing, and Bi's in Bi₂Se₃ by over half.", "We haven't compared a gradient at Th with measurement, so the known error doesn't cover it.", "The remaining notes are on the crystal's structure and ground state.", "The gap of a halide in r²SCAN is typically 25 to 35% too narrow, by our tests.", "With spin–orbit coupling a gap in r²SCAN is usually too narrow, so it needn't be nearer the real one than the gap without."], "caution": "Some of these results are doubtful; see the notes after them.", "structure": {"cell": {"a": 11.149, "b": 13.561, "c": 6.36}, "sites": [["Ba", "4c", 0, 0.1082, 0.25], ["Ba", "8g", 0.218, 0.3918, 0.25], ["Th", "4c", 0, 0.6804, 0.25], ["F", "8e", 0.1353, 0, 0], ["F", "8f", 0, 0.4022, 0.0564], ["F", "8g", 0.1743, 0.5881, 0.25], ["F", "16h", 0.1246, 0.2239, 0.5264]], "relaxed_in": "r²SCAN", "starting_structure": "a guess, made by putting other elements into another crystal's structure, and relaxing or resizing it with learned potentials"}, "values": {"sites": {"Ba1": {"Vzz_1e21_V_per_m2": -5.41, "asymmetry": 0.35, "Vzz_axis": "along c", "isotope": "137Ba", "quadrupole_coupling_size_MHz": 30.9, "highest_NQR_line_MHz": 15.7}, "Ba2": {"Vzz_1e21_V_per_m2": -6.19, "asymmetry": 0.65, "Vzz_axis": "at 66° to its shortest bond (to F)", "isotope": "137Ba", "quadrupole_coupling_size_MHz": 35.4, "highest_NQR_line_MHz": 18.9}, "Th": {"Vzz_1e21_V_per_m2": 37.3, "asymmetry": 0.77, "isotope": "229Th", "quadrupole_coupling_size_MHz": 2808, "highest_NQR_line_MHz": 771}, "F1": {"Vzz_1e21_V_per_m2": 1.11, "asymmetry": 0.95}, "F2": {"Vzz_1e21_V_per_m2": -1.7, "asymmetry": 0.26}, "F3": {"Vzz_1e21_V_per_m2": 1.5, "asymmetry": 0.29}, "F4": {"Vzz_1e21_V_per_m2": -1.43, "asymmetry": 0.58}}}, "ground_state": {"method": "r²SCAN", "program": "dft", "energy_above_hull_meV_per_atom": 0, "magnetic_order": "none"}, "notes_on_the_results": {"notes": ["Where the asymmetry is near 1, Vzz's sign and axis say little."]}, "run_times": {"this_property": ["r²SCAN single point with electric field gradients (28 atoms, 90 k-points): 13 s on 16 vCPUs (Intel Xeon)."]}}